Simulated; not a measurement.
{"formula": "CsGaCrF6", "space_group": "Imma", "property": "orbital make-up of the electronic states", "method": {"name": "r²SCAN+U (U = 1 eV on Cr), with Löwdin's projections of the states", "program": "our DFT code", "known_error": "In our tests on eleven compounds of Cr to Ni, VASP's U, which acts on other orbitals than our DFT code's, gave the d states 1 to 9 points more of the valence edge, in one made the lowest empty state another band's, and moved the d states' centre up by up to 0.4 eV and the anion's p down by up to 0.6 in the five where those were compared, while another choice of orbitals often changes a share by 10 to 60% of itself."}, "notes": ["Our DFT code projects the states on free atoms' orbitals, made orthogonal by Löwdin's method, and our own script averages over energy, so counts and shares are approximate.", "A shell's centre is the mean energy of the middle 80% of its filled states, over all its element's atoms, and its marks are the means around their 10% and 90% points. Its count includes its share of the bonds, so a formally empty shell has one too.", "What a shell has below the lowest energy that is counted, as in the 2s bands of N, O and F, is left out, so its count can be short.", "Energies are from the valence-band top, and states are counted down to −12 eV, or −17 for Cs 5p and Ga 4s. A shell may have gaps between its marks, so its centre is a mean and needn't be a level. Weight in a distant band can pull a mark far out, and the centre too.", "The U lowers the filled states of the shell that it acts on and raises the empty ones, so these figures depend on its size.", "The shares of the highest filled and the lowest empty state are means over any states that are degenerate with them. Those within 0.3 eV can differ, since a flatter band nearby can outweigh that state.", "The rest of the states lies in shells that aren't named, such as most elements' outer s, or in no orbital, as between the atoms. At the lowest empty state it is so large that the named shells are a poor description. Most metals' empty p shells aren't projected on, so their neighbours' counts and shares take in part of that weight.", "The empty d shell of Cs isn't projected on, so the other atoms' shares take in part of that weight.", "These states are calculated without spin–orbit coupling, which would split Cs 5p.", "The remaining notes are on the crystal's structure and ground state.", "In our tests on five chlorides and bromides, the gap in r²SCAN with a U was up to 1.5 eV too narrow. We have tested no fluoride, whose gap may be several eV too narrow.", "r²SCAN+U can choose the wrong magnetic order, or give one to a crystal that really has none."], "caution": "The crystal's structure or ground state is in some doubt; see the notes after the results.", "structure": {"cell": {"a": 7.229, "b": 7.528, "c": 10.459}, "sites": [["Cs", "4e", 0, 0.25, 0.6335], ["Ga", "4a", 0, 0, 0], ["Cr", "4c", 0.25, 0.25, 0.25], ["F", "4e", 0, 0.25, 0.3254], ["F", "4e", 0, 0.25, 0.9595], ["F", "16j", 0.1841, 0.0308, 0.124]], "relaxed_in": "r²SCAN+U (U = 1 eV on Cr)", "starting_structure": "a calculated one from the Alexandria database"}, "values": {"filled_shells": {"Cs 5p": {"electrons_per_atom": 6.0, "centre_eV": -9.38, "lower_mark_eV": -9.6, "upper_mark_eV": -8.6}, "Ga 4s": {"electrons_per_atom": 0.4, "centre_eV": -10.05, "lower_mark_eV": -10.6, "upper_mark_eV": -8.3}, "Ga 4p": {"electrons_per_atom": 0.6, "centre_eV": -8.05, "lower_mark_eV": -9.5, "upper_mark_eV": -6.7}, "Cr 3d": {"electrons_per_atom": 4.3, "centre_eV": -1.93, "lower_mark_eV": -6.9, "upper_mark_eV": -0.1}, "F 2p": {"electrons_per_atom": 5.6, "centre_eV": -6.52, "lower_mark_eV": -8.4, "upper_mark_eV": -5.5}}, "shares_within_0.3_eV_of_the_valence_band_top_percent": {"Cr 3d": 82, "F 2p": 12, "the rest": 5}, "shares_within_0.3_eV_of_the_conduction_band_bottom_percent": {"Cr 3d": 57, "Ga 4s": 9, "F 2p": 7, "the rest": 27}, "shares_of_the_highest_filled_state_percent": {"Cr 3d": 82, "F 2p": 15, "the rest": 3}, "shares_of_the_lowest_empty_state_percent": {"Cr 3d": 42, "Ga 4s": 11, "F 2p": 5, "the rest": 42}, "other_spins_edge_below_the_valence_band_top_eV": 5.21, "other_spins_edge_above_the_conduction_band_bottom_eV": 0.59, "top_and_bottom_have_opposite_spins": false}, "ground_state": {"method": "r²SCAN+U", "program": "our DFT code", "energy_above_hull_meV_per_atom": 12, "magnetic_order": "ferromagnetic", "kind_of_order_is_decided_in_this_method": false}, "notes_on_the_results": {"notes": ["The highest energy at which Cs 5p holds most of the states is −9.22 eV, with no empty range between that and the next filled states.", "The remaining notes are on the crystal's structure and ground state.", "The magnetic order is undecided, since the lowest states are too close to rank with confidence.", "The gap depends on the order: in r²SCAN+U and on the same k-points, another state, with opposed spins and no net moment, has a gap that is 0.19 eV wider.", "The electrons with a U may settle in several states, and this is the lowest that a search found in this cell."]}, "run_times": {"this_property": ["Our DFT code, r²SCAN+U single point with density of states (18 atoms, 5×5×5 k-mesh, 11×11×11 k-mesh for the density of states, spin-polarised): 1.9 min on 16 vCPUs (Intel Xeon)."]}}